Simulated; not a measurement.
{"formula": "KAgRhF6", "space_group": "P312", "property": "magnetic ground state among collinear orders", "method": {"name": "r²SCAN", "program": "dft", "known_error": "On oxides and halides that come out as metals without a U in our tests, it told rightly whether a magnet has a net moment or is an antiferromagnet in 25 of 44, and gave moments to 32 of 38 that have no magnetic order. Its competing phases and elements may have used any of our builds. Put on one zero, their energies agreed within 0.13 meV per atom in nine of ten, but about one magnetic run in fifty ended in another state."}, "notes": ["The moments are spins alone, and a site's is that within a sphere whose radius is about 0.4 of its atom's shortest bond. That holds only a third to three quarters of a 4d or 5d ion's spin.", "Without a U, r²SCAN can turn an insulating oxide or halide with moments into a metal.", "r²SCAN can give a metal moments that are too large, or that the real one lacks, and can choose the wrong order."], "caution": "Some of these results are doubtful; see the notes after them.", "values": {"magnetic_order": "ferromagnetic", "kind_of_order_is_decided_in_this_method": false, "net_moment_μB_per_formula_unit": 1.0, "magnetisation_T": 0.075, "site_moments_μB": {"Ag": 0.1, "Rh": 0.51, "F": 0.04}, "spin_polarisation_at_fermi_level_percent": -100, "whole_band_gap_of_the_insulating_spin_eV": 2.73, "list_of_orders": [{"order": "spins opposed in all of the Rh–Rh pairs at 5.19 Å and none at 5.89 Å", "energy_meV_per_magnetic_atom": -0.4}, {"order": "parallel spins", "energy_meV_per_magnetic_atom": 0}, {"order": "spins opposed in all of the Rh–Rh pairs at 5.19 Å and 2/3 at 5.89 Å", "energy_meV_per_magnetic_atom": 3.6}, {"order": "spins opposed in none of the Rh–Rh pairs at 5.19 Å and 2/3 at 5.89 Å", "energy_meV_per_magnetic_atom": 4.1}]}, "structure": {"cell": {"a": 5.888, "c": 5.193}, "sites": [["K", "1a", 0, 0, 0], ["Ag", "1d", "1/3", "2/3", 0.5], ["Rh", "1f", "2/3", "1/3", 0.5], ["F", "6l", 0.3973, 0.059, 0.707]], "relaxed_in": "r²SCAN", "starting_structure": "a calculated one from the Alexandria database"}, "ground_state": {"method": "r²SCAN", "program": "dft", "energy_above_hull_meV_per_atom": 30}, "notes_on_the_results": {"notes": ["By their coarse meshes of k-points, the list's energies can be several meV off.", "The polarisation is averaged over about 0.1 eV, and is negative since it favours the minority spin.", "The magnetic order is undecided, since the lowest states are too close to rank with confidence. One of them has opposed spins and no net moment, and the values are for another.", "No state is clearly lower than this one, of those found from 13 collinear starts. The list's distances and energies, per Rh, are from rougher runs with fewer k-points, on the structure relaxed from parallel spins. With the full k-points, and relaxed only where that promised a gain, the best other state lies 0.5 meV per Rh lower. That is so slight that parallel spins are shown by convention. The list leaves out the state without moments, which lies at +159.", "The Rh ions lie on a symmetry axis and, by a rough count from the net moment, may have their d level partly filled. Uniform strains that split it led to no clearly lower state, but no run started from a Jahn–Teller distortion that alternates from ion to ion. So r²SCAN could have missed a gap that needs such a distortion, or an order of the orbitals or charges.", "It is a half-metal, with its gap in the majority spin.", "The ground state leaves out spin–orbit coupling, which is strong on Rh, and can change or remove the moments, and with them the order and any gap."]}}